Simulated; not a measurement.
{"formula": "LaCeAg2O2Se2", "space_group": "P4mm", "property": "magnetic ground state among collinear orders", "method": {"name": "r²SCAN", "program": "dft", "known_error": "On compounds of Ce, Yb and the actinides in our tests, it told rightly whether a magnet has a net moment or is an antiferromagnet in 29 of 41, and gave moments to 30 of 43 that have no magnetic order. Its competing phases and elements may have used any of our builds. Put on one zero, their energies agreed within 0.13 meV per atom in nine of ten, but about one magnetic run in fifty ended in another state."}, "notes": ["The moments are spins alone, and a site's is that within a sphere whose radius is about 0.4 of its atom's shortest bond.", "r²SCAN leaves the 4f electron of trivalent Ce at the Fermi level, which can make an insulator a metal. A partly filled 4f shell has several states in r²SCAN, and a calculation can end in one that is up to 0.1 eV per atom above the lowest.", "Beside the open 4f shell of trivalent Ce, Eu or Yb, the gap in r²SCAN usually opens at the 4f levels, and was 4 to 8 times too narrow in our tests on five oxides.", "The moment on Ce is the spin alone, without the orbital moment, which opposes the spin and is usually larger."], "caution": "Some of these results are doubtful; see the notes after them.", "values": {"magnetic_order": "antiferromagnetic", "kind_of_order_is_decided_in_this_method": false, "net_moment_μB_per_formula_unit": 0.0, "site_moments_μB": {"Ce": [0.94, -0.94]}, "list_of_orders": [{"order": "the ground state's order (spins opposed in half of the Ce–Ce pairs at 4.11 Å and all at 9.41 Å)", "energy_meV_per_magnetic_atom": -81}, {"order": "spins opposed in half of the Ce–Ce pairs at 4.11 Å and none at 9.41 Å", "energy_meV_per_magnetic_atom": -1.1}, {"order": "parallel spins", "energy_meV_per_magnetic_atom": 0}, {"order": "spins opposed in none of the Ce–Ce pairs at 4.11 Å and all at 9.41 Å", "energy_meV_per_magnetic_atom": 0.6}, {"order": "spins opposed in all of the Ce–Ce pairs at 4.11 Å and all at 9.41 Å", "energy_meV_per_magnetic_atom": 3.6}]}, "structure": {"cell": {"a": 4.111, "c": 9.4}, "sites": [["Ag", "2c", 0.5, 0, 0], ["La", "1a", 0, 0, 0.3736], ["Ce", "1b", 0.5, 0.5, 0.6286], ["O", "2c", 0.5, 0, 0.5035], ["Se", "1a", 0, 0, 0.8029], ["Se", "1b", 0.5, 0.5, 0.199]], "relaxed_in": "r²SCAN", "starting_structure": "a calculated one from the Open Quantum Materials Database"}, "ground_state": {"method": "r²SCAN", "program": "dft", "energy_above_hull_meV_per_atom": 15}, "notes_on_the_results": {"notes": ["By their coarse meshes of k-points, the list's energies can be several meV off.", "The magnetic order is undecided, since the states that were compared may fill their orbitals differently. The values are for the one that ends lowest. Spins are opposed in half of the Ce–Ce pairs at 4.11 Å and in all at 5.81 Å. The spins form alternating (101) layers, 3.8 Å apart.", "This is the lowest state found from 11 collinear starts. The list's distances and energies, per Ce, are from rougher runs with fewer k-points, on the structure relaxed from parallel spins. With the two compared states relaxed and with the full k-points, this state lies 80 meV per Ce below parallel spins. The list leaves out further states, from +3.6 up.", "In our runs on such 4f spins, the parallel order and the best opposed one mostly lie within a few meV, so a difference this large probably comes from another filling of the 4f orbitals. So the order is in doubt."]}}